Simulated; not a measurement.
{"material": "TaNi₂ on GaN(000-1)", "family": "contacts to nitride semiconductors", "design": {"semiconductor": "GaN", "face": "(000-1)", "contact": "TaNi2"}, "name": "TaNi₂ on GaN(000-1)", "semiconductor": "GaN", "semiconductor_face": "(000-1)", "contact": "TaNi2", "contact_structure": "relaxed from COD 1522278", "contact_space_group": "I4/mmm", "spin": "none, so any magnetic order is left out", "terminating_element": null, "segregated_element": null, "method": "Periodic cells of alternating semiconductor and contact, each with two interfaces and its own orientation of the contact, which takes the strain. The learned potential PET-MAD chose each cell's endings and arrangement. Our DFT code then relaxed all but the semiconductor's middle in r²SCAN (PAW, 480 eV). A barrier joins r²SCAN's Fermi level to the bulk's HSE06 band edges through the electrostatic potential in that middle, with spin–orbit coupling in the valence edge. It is the named face's, and the interface energy is the mean of that face's and the opposite one's. The interface energy is against the bulk semiconductor and the strained contact, whose strain energy is the learned potential's, at the chemical potentials given, which are in the middle of any range that is left free, and against the pure element for any added atoms. That with no reservoir has each cell at the potentials that favour it least, of those that the two crystals allow. A relaxation has settled once its forces are under 0.12 eV/Å and the next step promises under 0.03 eV, or once they are under 0.35 eV/Å and two steps have gained under 0.03 eV.", "check_against_measurements": {"summary": "This method failed its comparison with measurements on such contacts. Against published electron barriers of 13 contacts on GaN and AlN, it was 1.16 eV off (root mean square), though studies of n-type and p-type layers differ by more than that among themselves. Within one study, the difference between two contacts was 1.00 eV off, which is worse than the 0.42 eV of predicting none. AlGaN₂, BN, most compounds and interface energies are unchecked. That comparison came before the search was made to favour stoichiometric faces, and a rerun of most of its cases was still worse than predicting none. The calculated gaps of GaN and AlN are 3.15 and 5.61 eV, against a measured 3.43 (Liu et al., MRS Proceedings) and 6.02 (Physical Review B 82, 075208, 2010). So these values are this method's, and aren't known to be a real contact's.", "properties": {}}, "notes": ["with one cell, the barrier is that of the arrangement found, and another search could give a different one", "on this polar face the barrier is rough, as the potential's slope in the semiconductor's middle is followed in a straight line to the face", "every interface is clean and at 0 K; the search lets the outer 3 to 4 Å of each crystal mix, which for a reactive metal can take up most or all of the contact, as that may be only 11 Å thick", "the search is short and can miss the lowest arrangement, and the barriers have no image lowering or band bending", "the k-mesh is shifted to leave out the zone's centre, so states at a band's very edge aren't sampled; a negative barrier means that the Fermi level lies in the band, and its size is rough", "VASP supplied the band edges' small steps from the k-mesh to the true extrema, and the spin–orbit shift", "in choosing the cells, any more or less N than a stoichiometric face has was priced at whichever end of the semiconductor's range of chemical potentials favours it least", "the search could add or remove outer atoms, so the element that meets the contact needn't be the one that usually ends this face"], "caution": "Some of these results are doubtful; see the notes after them.", "electron_barrier_eV": 0.95, "hole_barrier_eV": 2.21, "hse06_band_gap_eV": 3.15, "interface_energy_J_per_m2": 1.2, "interface_energy_with_no_reservoir_J_per_m2": 2.15, "values_are": "means over the cells", "cells_without_a_result": 0, "barrier_standard_error_eV": 0.27, "barrier_standard_error_is": "from the 0.27 eV by which such a contact's cells usually scatter", "chemical_potentials_against_the_elements_eV": {"Ga": -0.65, "N": -0.65, "Ta": -0.48, "Ni": -0.24}, "cells": [{"contact_face": "(101)", "contact_strains_percent": [-5.4, -6.5], "area_angstrom2": 70.4, "formula": "Ga64N72Ni51Ta32", "electron_barrier_eV": 0.95, "hole_barrier_eV": 2.21, "interface_energy_J_per_m2": 1.2, "rough_electron_barrier_at_the_opposite_face_eV": 0.44, "depth_of_the_deepest_atom_whose_bonding_differs_from_the_bulks_angstrom": 5.1, "k_mesh": [4, 4, 1], "largest_force_eV_per_angstrom": 0.166, "relaxation_settled": true, "thickest_mixed_layer_angstrom": 1.3, "contact_atoms": 83, "contact_atoms_over_3.6_angstrom_from_the_semiconductors": 48, "structure_from_the_learned_potential": {"lattice_angstrom": [[6.377, 5.523, 0.0], [-6.377, 5.523, 0.0], [-0.758, -2.713, 37.234]], "species": ["Ta", "Ta", "Ta", "Ta", "Ta", "Ta", "Ni", "Ni", "Ni", "Ni", "Ni", "Ni", "Ni", "Ni", "Ni", "Ni", "Ni", "Ni", "Ta", "Ta", "Ta", "Ta", "Ta", "N", "N", "N", "N", "Ta", "N", "N", "N", "N", "Ta", "Ta", "N", "Ga", "Ga", "Ga", "Ga", "N", "N", "N", "N", "N", "Ga", "N", "N", "Ga", "Ga", "Ga", "Ga", "Ga", "Ga", "Ga", "Ga", "Ga", "Ga", "Ga", "N", "N", "N", "N", "N", "N", "N", "N", "Ga", "Ga", "Ga", "Ga", "Ga", "Ga", "Ga", "Ga", "N", "N", "N", "N", "N", "N", "N", "N", "Ga", "Ga", "Ga", "Ga", "Ga", "Ga", "Ga", "Ga", "N", "N", "N", "N", "N", "N", "N", "N", "Ga", "Ga", "Ga", "Ga", "Ga", "Ga", "Ga", "Ga", "N", "N", "N", "N", "N", "N", "N", "N", "Ga", "Ga", "Ga", "Ga", "Ga", "Ga", "Ga", "Ga", "N", "N", "N", "N", "N", "N", "N", "N", "Ga", "Ga", "Ga", "Ga", "Ga", "Ga", "Ga", "Ga", "N", "N", "N", "N", "N", "N", "N", "N", "Ga", "Ga", "Ga", "Ga", "Ga", "Ga", "Ga", "Ga", "N", "N", "N", "N", "N", "N", "N", "Ni", "Ni", "Ni", "N", "Ta", "Ta", "Ta", "Ta", "Ta", "Ta", "Ni", "Ni", "Ni", "Ni", "Ni", "Ni", "Ni", "Ni", "Ni", "Ni", "Ni", "Ni", "Ta", "Ta", "Ta", "Ta", "Ta", "Ta", "Ni", "Ni", "Ni", "Ni", "Ni", "Ni", "Ni", "Ni", "Ni", "Ni", "Ni", "Ni", "Ta", "Ta", "Ta", "Ta", "Ta", "Ta", "Ni", "Ni", "Ni", "Ni", "Ni", "Ni", "Ni", "Ni", "Ni", "Ni", "Ni", "Ni"], "cartesian_positions_angstrom": [[-2.704, 5.405, -14.984], [0.41, 8.181, -14.877], [1.653, 5.357, -15.077], [5.904, 5.432, -14.887], [-1.732, 2.736, -14.745], [2.521, 2.62, -14.643], [-0.513, 6.067, -14.043], [-1.666, 9.056, -13.759], [-3.94, 3.64, -13.718], [3.836, 6.072, -13.897], [0.352, 3.786, -13.646], [-4.822, 6.021, -13.58], [-2.548, 6.797, -12.869], [1.712, 6.898, -13.118], [-0.522, 1.66, -12.822], [2.544, 4.384, -12.765], [-1.847, 4.279, -12.697], [0.41, 8.897, -12.449], [5.213, 5.098, -11.665], [3.646, 7.698, -11.59], [-0.001, 5.509, -11.568], [1.242, 2.659, -11.448], [-4.015, 5.104, -11.349], [-1.964, 5.706, -11.19], [3.513, 3.803, -11.264], [1.808, 6.579, -11.288], [0.458, 9.987, -10.734], [-2.316, 7.622, -10.416], [4.382, 6.291, -10.114], [-3.452, 3.455, -10.125], [-4.292, 6.809, -10.134], [0.598, 4.056, -10.129], [1.011, 8.07, -10.188], [2.653, 5.226, -10.096], [-0.723, 7.753, -9.204], [4.784, 6.457, -8.196], [-3.162, 3.704, -8.192], [-4.764, 6.454, -8.207], [0.053, 3.755, -8.213], [3.219, 5.463, -7.484], [1.586, 8.356, -7.459], [-1.56, 2.787, -7.617], [-0.008, -0.01, -7.586], [-3.16, 5.546, -7.532], [-1.538, 6.628, -7.755], [1.5, 2.712, -7.422], [-0.022, 5.513, -7.364], [-0.222, 9.104, -7.719], [1.547, 6.458, -7.991], [3.167, 3.48, -8.025], [-3.202, 5.512, -5.517], [-1.601, 8.289, -5.524], [-1.581, 2.77, -5.58], [0.007, 5.494, -5.429], [1.616, 8.292, -5.463], [0.002, 0.036, -5.531], [1.57, 2.747, -5.487], [3.198, 5.508, -5.493], [-4.782, 6.429, -4.889], [3.182, 3.668, -4.885], [-3.164, 3.68, -4.903], [-1.606, 6.441, -4.884], [0.004, 9.228, -4.896], [4.784, 6.457, -4.92], [-0.013, 3.66, -4.866], [1.606, 6.443, -4.883], [-4.783, 6.443, -2.917], [3.188, 3.682, -2.917], [-3.188, 3.682, -2.917], [-1.594, 6.443, -2.917], [0.0, 9.204, -2.917], [4.783, 6.443, -2.917], [0.0, 3.682, -2.917], [1.594, 6.443, -2.917], [-3.188, 5.522, -2.277], [-1.594, 8.284, -2.277], [-1.594, 2.761, -2.277], [0.0, 5.522, -2.277], [1.594, 8.284, -2.277], [0.0, 0.0, -2.277], [1.594, 2.761, -2.277], [3.188, 5.522, -2.277], [-3.188, 5.522, -0.32], [-1.594, 8.284, -0.32], [-1.594, 2.761, -0.32], [0.0, 5.522, -0.32], [1.594, 8.284, -0.32], [0.0, 0.0, -0.32], [1.594, 2.761, -0.32], [3.188, 5.522, -0.32], [-4.783, 6.443, 0.32], [3.188, 3.682, 0.32], [-3.188, 3.682, 0.32], [-1.594, 6.443, 0.32], [0.0, 9.204, 0.32], [4.783, 6.443, 0.32], [0.0, 3.682, 0.32], [1.594, 6.443, 0.32], [-4.783, 6.443, 2.277], [3.188, 3.682, 2.277], [-3.188, 3.682, 2.277], [-1.594, 6.443, 2.277], [0.0, 9.204, 2.277], [4.783, 6.443, 2.277], [0.0, 3.682, 2.277], [1.594, 6.443, 2.277], [-3.188, 5.522, 2.917], [-1.594, 8.284, 2.917], [-1.594, 2.761, 2.917], [0.0, 5.522, 2.917], [1.594, 8.284, 2.917], [0.0, 0.0, 2.917], [1.594, 2.761, 2.917], [3.188, 5.522, 2.917], [-3.188, 5.526, 4.865], [-1.592, 8.28, 4.862], [-1.598, 2.766, 4.867], [0.001, 5.529, 4.862], [1.595, 8.29, 4.857], [0.002, 0.005, 4.864], [1.595, 2.761, 4.86], [3.192, 5.526, 4.867], [-4.781, 6.445, 5.52], [3.19, 3.676, 5.501], [-3.196, 3.688, 5.523], [-1.596, 6.44, 5.524], [0.0, 9.204, 5.505], [4.788, 6.449, 5.515], [0.002, 3.686, 5.505], [1.593, 6.454, 5.507], [0.006, 9.202, 7.439], [0.004, 3.691, 7.44], [3.188, 3.669, 7.437], [1.596, 6.465, 7.445], [-3.21, 3.697, 7.468], [-4.782, 6.444, 7.464], [-1.592, 6.439, 7.471], [4.791, 6.449, 7.462], [3.178, 5.514, 8.038], [-1.606, 2.793, 8.083], [-1.583, 8.284, 8.097], [0.013, 11.029, 8.099], [1.586, 2.762, 8.108], [0.017, 5.527, 8.104], [1.582, 8.295, 8.148], [-3.193, 5.531, 8.146], [3.199, 5.487, 9.954], [-1.602, 2.8, 10.008], [0.071, 5.525, 10.029], [-1.524, 8.323, 10.038], [1.604, 2.791, 10.047], [-0.004, 10.956, 10.051], [-3.187, 5.566, 10.088], [1.475, 8.33, 10.115], [4.775, 6.461, 10.455], [3.211, 3.654, 10.637], [1.664, 6.455, 10.692], [-1.549, 6.41, 10.656], [-0.009, 3.698, 10.715], [-4.807, 6.481, 10.736], [-3.252, 3.731, 10.806], [-0.157, 9.244, 11.716], [4.772, 5.97, 12.255], [-2.385, 2.793, 12.395], [1.782, 4.578, 12.694], [-1.197, 6.758, 12.62], [2.246, 6.499, 12.702], [3.631, 3.785, 12.721], [0.963, 1.138, 12.708], [-4.29, 4.197, 12.692], [-0.057, 3.85, 12.794], [0.704, 7.96, 13.705], [-3.261, 7.146, 13.76], [-2.214, 4.832, 13.893], [-0.274, 10.269, 13.924], [-1.137, 1.842, 14.092], [1.666, 4.603, 14.53], [3.947, 5.476, 14.816], [2.998, 8.326, 14.742], [-0.245, 5.95, 14.881], [1.071, 2.374, 14.971], [-1.338, 8.259, 14.933], [-4.466, 5.487, 14.995], [-0.275, 0.686, 16.134], [3.033, 3.449, 16.119], [-1.118, 3.582, 15.845], [1.93, 6.426, 16.085], [-2.38, 6.257, 16.099], [0.846, 9.028, 15.985], [-4.53, 7.028, 17.206], [-1.239, 9.699, 17.127], [0.917, 4.347, 16.956], [4.007, 7.235, 17.024], [-0.299, 7.14, 17.164], [-3.315, 4.137, 16.97], [-2.411, 7.88, 18.272], [-5.456, 4.923, 18.105], [3.019, 5.106, 18.093], [-0.269, 2.483, 18.116], [1.833, 7.949, 18.235], [-1.216, 4.964, 18.063], [5.133, 5.886, 19.128], [1.864, 3.134, 19.229], [-2.414, 3.103, 19.246], [0.856, 5.862, 19.135], [-3.372, 5.796, 19.142], [-0.3, 8.66, 19.325], [0.906, 1.012, 20.164], [3.919, 3.994, 20.368], [-0.331, 3.968, 20.282], [2.994, 6.553, 20.21], [-1.244, 6.539, 20.175], [-4.62, 4.004, 20.376], [-3.328, 7.278, 21.266], [-0.354, 10.395, 21.467], [1.79, 4.795, 21.404], [-1.252, 1.817, 21.212], [0.852, 7.356, 21.265], [-2.502, 4.789, 21.383]]}, "structure_relaxed_in_r2scan": {"lattice_angstrom": [[6.377, 5.523, 0.0], [-6.377, 5.523, 0.0], [-0.815, -2.814, 37.207]], "species": ["Ta", "Ta", "Ta", "Ta", "Ta", "Ta", "Ni", "Ni", "Ni", "Ni", "Ni", "Ni", "Ni", "Ni", "Ni", "Ni", "Ni", "Ni", "Ta", "Ta", "Ta", "Ta", "Ta", "N", "N", "N", "N", "Ta", "N", "N", "N", "N", "Ta", "Ta", "N", "Ga", "Ga", "Ga", "Ga", "N", "N", "N", "N", "N", "Ga", "N", "N", "Ga", "Ga", "Ga", "Ga", "Ga", "Ga", "Ga", "Ga", "Ga", "Ga", "Ga", "N", "N", "N", "N", "N", "N", "N", "N", "Ga", "Ga", "Ga", "Ga", "Ga", "Ga", "Ga", "Ga", "N", "N", "N", "N", "N", "N", "N", "N", "Ga", "Ga", "Ga", "Ga", "Ga", "Ga", "Ga", "Ga", "N", "N", "N", "N", "N", "N", "N", "N", "Ga", "Ga", "Ga", "Ga", "Ga", "Ga", "Ga", "Ga", "N", "N", "N", "N", "N", "N", "N", "N", "Ga", "Ga", "Ga", "Ga", "Ga", "Ga", "Ga", "Ga", "N", "N", "N", "N", "N", "N", "N", "N", "Ga", "Ga", "Ga", "Ga", "Ga", "Ga", "Ga", "Ga", "N", "N", "N", "N", "N", "N", "N", "N", "Ga", "Ga", "Ga", "Ga", "Ga", "Ga", "Ga", "Ga", "N", "N", "N", "N", "N", "N", "N", "Ni", "Ni", "Ni", "N", "Ta", "Ta", "Ta", "Ta", "Ta", "Ta", "Ni", "Ni", "Ni", "Ni", "Ni", "Ni", "Ni", "Ni", "Ni", "Ni", "Ni", "Ni", "Ta", "Ta", "Ta", "Ta", "Ta", "Ta", "Ni", "Ni", "Ni", "Ni", "Ni", "Ni", "Ni", "Ni", "Ni", "Ni", "Ni", "Ni", "Ta", "Ta", "Ta", "Ta", "Ta", "Ta", "Ni", "Ni", "Ni", "Ni", "Ni", "Ni", "Ni", "Ni", "Ni", "Ni", "Ni", "Ni"], "cartesian_positions_angstrom": [[-2.553, 5.489, -14.957], [0.594, 8.228, -14.923], [1.77, 5.415, -15.027], [6.048, 5.47, -14.855], [-1.546, 2.78, -14.729], [2.677, 2.687, -14.61], [-0.368, 6.172, -14.008], [-1.504, 9.099, -13.767], [-3.678, 3.645, -13.815], [3.986, 6.159, -13.89], [0.524, 3.814, -13.611], [-4.672, 6.052, -13.598], [-2.419, 6.836, -12.866], [1.854, 6.986, -13.107], [-0.345, 1.699, -12.804], [2.731, 4.482, -12.752], [-1.662, 4.293, -12.663], [0.661, 9.186, -12.659], [5.338, 5.118, -11.697], [3.802, 7.728, -11.556], [0.17, 5.56, -11.546], [1.495, 2.716, -11.403], [-3.874, 5.176, -11.392], [-1.801, 5.724, -11.228], [3.52, 3.747, -11.186], [2.037, 6.527, -11.32], [0.633, 10.104, -10.859], [-2.104, 7.547, -10.303], [4.506, 6.298, -10.09], [-3.376, 3.442, -10.124], [-4.169, 6.8, -10.102], [0.766, 4.058, -10.092], [1.056, 8.135, -10.405], [2.797, 5.22, -10.01], [-0.546, 8.246, -9.328], [4.82, 6.444, -8.166], [-3.21, 3.61, -8.158], [-4.741, 6.425, -8.207], [0.115, 3.718, -8.212], [3.178, 5.459, -7.585], [1.595, 8.301, -7.347], [-1.54, 2.774, -7.59], [0.01, -0.002, -7.528], [-3.291, 5.395, -7.413], [-1.715, 6.265, -8.099], [1.566, 2.69, -7.416], [-0.074, 5.502, -7.42], [-0.154, 9.127, -7.71], [1.442, 6.514, -8.09], [3.307, 3.397, -7.98], [-3.212, 5.498, -5.484], [-1.582, 8.314, -5.586], [-1.576, 2.767, -5.576], [-0.026, 5.516, -5.484], [1.626, 8.284, -5.431], [0.007, 0.031, -5.522], [1.579, 2.748, -5.488], [3.171, 5.506, -5.566], [-4.789, 6.437, -4.855], [3.185, 3.684, -4.882], [-3.149, 3.668, -4.853], [-1.615, 6.467, -4.886], [0.017, 9.231, -4.855], [4.763, 6.447, -4.922], [-0.009, 3.675, -4.868], [1.592, 6.424, -4.875], [-4.783, 6.443, -2.917], [3.188, 3.682, -2.917], [-3.188, 3.682, -2.917], [-1.594, 6.443, -2.917], [0.0, 9.204, -2.917], [4.783, 6.443, -2.917], [0.0, 3.682, -2.917], [1.594, 6.443, -2.917], [-3.188, 5.522, -2.277], [-1.594, 8.284, -2.277], [-1.594, 2.761, -2.277], [0.0, 5.522, -2.277], [1.594, 8.284, -2.277], [0.0, 0.0, -2.277], [1.594, 2.761, -2.277], [3.188, 5.522, -2.277], [-3.188, 5.522, -0.32], [-1.594, 8.284, -0.32], [-1.594, 2.761, -0.32], [0.0, 5.522, -0.32], [1.594, 8.284, -0.32], [0.0, 0.0, -0.32], [1.594, 2.761, -0.32], [3.188, 5.522, -0.32], [-4.783, 6.443, 0.32], [3.188, 3.682, 0.32], [-3.188, 3.682, 0.32], [-1.594, 6.443, 0.32], [0.0, 9.204, 0.32], [4.783, 6.443, 0.32], [0.0, 3.682, 0.32], [1.594, 6.443, 0.32], [-4.783, 6.443, 2.277], [3.188, 3.682, 2.277], [-3.188, 3.682, 2.277], [-1.594, 6.443, 2.277], [0.0, 9.204, 2.277], [4.783, 6.443, 2.277], [0.0, 3.682, 2.277], [1.594, 6.443, 2.277], [-3.188, 5.522, 2.917], [-1.594, 8.284, 2.917], [-1.594, 2.761, 2.917], [0.0, 5.522, 2.917], [1.594, 8.284, 2.917], [0.0, 0.0, 2.917], [1.594, 2.761, 2.917], [3.188, 5.522, 2.917], [-3.189, 5.523, 4.875], [-1.593, 8.277, 4.871], [-1.598, 2.763, 4.877], [0.0, 5.526, 4.871], [1.594, 8.287, 4.865], [0.002, 0.001, 4.873], [1.596, 2.757, 4.87], [3.193, 5.523, 4.879], [-4.78, 6.441, 5.516], [3.191, 3.673, 5.497], [-3.196, 3.685, 5.516], [-1.595, 6.438, 5.52], [-0.0, 9.202, 5.497], [4.79, 6.446, 5.511], [0.003, 3.684, 5.496], [1.593, 6.452, 5.498], [0.005, 9.197, 7.447], [0.006, 3.688, 7.444], [3.194, 3.662, 7.45], [1.597, 6.463, 7.451], [-3.213, 3.692, 7.475], [-4.783, 6.436, 7.478], [-1.59, 6.436, 7.483], [4.796, 6.441, 7.476], [3.18, 5.512, 8.02], [-1.604, 2.789, 8.065], [-1.577, 8.277, 8.097], [0.015, 11.02, 8.101], [1.587, 2.759, 8.09], [0.02, 5.523, 8.091], [1.581, 8.292, 8.141], [-3.19, 5.525, 8.139], [3.203, 5.487, 9.956], [-1.599, 2.793, 10.0], [0.081, 5.519, 10.034], [-1.538, 8.312, 10.07], [1.6, 2.804, 10.049], [-0.006, 10.943, 10.086], [-3.19, 5.556, 10.1], [1.457, 8.315, 10.137], [4.775, 6.462, 10.441], [3.213, 3.662, 10.607], [1.674, 6.447, 10.688], [-1.552, 6.391, 10.649], [-0.022, 3.698, 10.68], [-4.803, 6.494, 10.715], [-3.254, 3.714, 10.815], [-0.153, 9.201, 11.734], [4.812, 5.937, 12.249], [-2.378, 2.735, 12.348], [1.768, 4.522, 12.598], [-1.204, 6.778, 12.608], [2.259, 6.458, 12.735], [3.664, 3.777, 12.75], [1.02, 1.089, 12.702], [-4.272, 4.152, 12.699], [-0.05, 3.783, 12.808], [0.736, 7.912, 13.713], [-3.235, 7.162, 13.818], [-2.189, 4.818, 13.867], [-0.246, 10.236, 13.958], [-1.13, 1.837, 14.096], [1.694, 4.552, 14.461], [3.957, 5.461, 14.775], [3.028, 8.305, 14.746], [-0.199, 5.903, 14.831], [1.086, 2.35, 14.966], [-1.288, 8.223, 14.975], [-4.41, 5.438, 15.019], [-0.238, 0.654, 16.101], [3.063, 3.437, 16.093], [-1.069, 3.556, 15.845], [1.988, 6.386, 16.03], [-2.301, 6.215, 16.105], [0.895, 9.002, 16.006], [-4.443, 6.988, 17.136], [-1.211, 9.689, 17.108], [0.948, 4.34, 16.96], [4.069, 7.193, 16.993], [-0.193, 7.055, 17.119], [-3.268, 4.112, 16.964], [-2.308, 7.814, 18.231], [-5.402, 4.941, 18.101], [3.069, 5.12, 18.093], [-0.171, 2.393, 18.103], [1.934, 7.863, 18.234], [-1.182, 4.959, 18.107], [5.189, 5.846, 19.155], [1.965, 3.094, 19.189], [-2.323, 3.056, 19.216], [0.914, 5.817, 19.147], [-3.321, 5.784, 19.157], [-0.194, 8.62, 19.267], [0.95, 1.022, 20.148], [4.052, 3.901, 20.304], [-0.221, 3.86, 20.245], [3.053, 6.532, 20.204], [-1.197, 6.569, 20.164], [-4.513, 3.946, 20.337], [-3.268, 7.25, 21.296], [-0.231, 10.316, 21.481], [1.933, 4.677, 21.367], [-1.196, 1.799, 21.239], [0.932, 7.356, 21.243], [-2.391, 4.755, 21.349]]}}], "notes_on_the_results": {"notes": ["in cell 1 the two interfaces together hold much more N than the semiconductor's formula gives, as the search could add and remove atoms; a real contact with less N to draw on could have another barrier", "the search could add or remove atoms at the chemical potentials given, as if from a reservoir, and the interface energy includes what that gained; had the two crystals been their only source, with pure elements left over, the same cells would give 2.15 J/m², or less if those elements reacted in turn"]}, "run_times": ["structure search with the learned potential PET-MAD, 2 runs (195 to 219 atoms): 974 to 1,078 s each on 16 vCPUs (AMD EPYC).", "r²SCAN relaxation in our DFT code (219 atoms): 1,027 s on 16 vCPUs (AMD EPYC).", "r²SCAN single point in our DFT code (219 atoms): 1,138 s on 60 vCPUs (Intel Xeon)."]}